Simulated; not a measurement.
{"formula": "LaY4S5", "space_group": "Immm", "property": "relaxed structure and formation energy", "method": {"name": "r²SCAN", "program": "dft", "known_error": "On compounds other than oxides and halides in our tests, it missed measured formation enthalpies by 0.06 eV per atom and volumes by 1.6% on average. Its competing phases and elements may have used any of our builds. Put on one zero, their energies agreed within 0.13 meV per atom in nine of ten, but about one magnetic run in fifty ended in another state."}, "notes": ["A learned potential took the relaxation's first steps, and DFT finished it. No distortion of lower symmetry was looked for, except any that an order of spins or orbitals brings, so the crystal may be unstable against one.", "The hull is built from a list of measured and predicted phases of these elements, in the same method. Most of those were relaxed by a learned potential and then loosely by DFT, which in a few left the potential's cell as it was.", "In our tests the cohesive energies of 22 transition metals missed by 0.4 eV per atom on average, and a compound carries its elements' errors in proportion.", "The states at the Fermi level are averaged over about 0.1 eV.", "A label such as Y1 counts that element's sites, in the structure's order.", "The formation energy is relative to double hcp La, hcp Y (ferromagnetic in r²SCAN, unlike the real metal; the moments lower that metal by about 40 meV per Y atom) and orthorhombic S₈.", "Our list of phases has no other structure of this formula, so none was compared."], "values": {"formation_energy_eV_per_atom": -2.282, "energy_above_hull_meV_per_atom": 18, "cohesive_energy_eV_per_atom": 5.8, "band_gap_eV": 0.0, "states_at_fermi_level_per_eV_per_atom": 0.48, "unenhanced_sommerfeld_coefficient_mJ_per_K2_per_mol_of_atoms": 1.13, "density_g_per_cm3": 4.95, "volume_Å3_per_atom": 21.99, "magnetic_order": "none", "dimensions_of_bonding": 3, "is_polar": false, "nearest_neighbours_Å": {"Y–S": 2.73, "La–S": 2.81}, "neighbours": {"La": "6 S (2 at 2.81 and 4 at 2.91 Å), 2 La at 3.94 Å and 10 Y (8 at 3.96 and 2 at 4.02 Å) [LaS₆ octahedron, angles 85 to 95°]", "Y1": "6 S (2 at 2.73, 2 at 2.78 and 2 at 2.81 Å) [YS₆ octahedron]", "Y2": "6 S (4 at 2.79 and 2 at 2.81 Å) [YS₆ octahedron]", "S1": "4 Y at 2.79 Å and 2 La at 2.81 Å", "S2": "4 Y (2 at 2.73 and 2 at 2.81 Å) and 2 La at 2.91 Å", "S3": "6 Y (2 at 2.78, 2 at 2.79 and 2 at 2.81 Å)"}, "shortest_distances_of_other_pairs_Å": {"Y–Y": 3.91}, "lowest_mixture_of_other_formulas": [{"formula": "LaY2S3", "space_group": "P-3m1", "share_of_atoms": 0.6, "formation_energy_eV_per_atom": -2.325, "structure_is_from": "OQMD"}, {"formula": "YS", "space_group": "Fm-3m", "share_of_atoms": 0.4, "formation_energy_eV_per_atom": -2.264, "structure_is_from": "the Materials Project"}], "energy_above_that_mixture_meV_per_atom": 18}, "structure": {"cell": {"a": 3.94, "b": 5.616, "c": 19.87}, "sites": [["La", "2a", 0, 0, 0], ["Y", "4i", 0, 0, 0.2025], ["Y", "4i", 0, 0, 0.4006], ["S", "2d", 0.5, 0, 0.5], ["S", "4j", 0.5, 0, 0.1075], ["S", "4j", 0.5, 0, 0.3011]], "relaxed_in": "r²SCAN", "before_relaxation": {"source": "a calculated one from the Alexandria database", "space_group": "Immm", "cell": {"a": 3.953, "b": 5.622, "c": 19.893}, "sites": [["La", "2a", 0, 0, 0], ["Y", "4i", 0, 0, 0.2024], ["Y", "4i", 0, 0, 0.4003], ["S", "2d", 0.5, 0, 0.5], ["S", "4j", 0.5, 0, 0.1068], ["S", "4j", 0.5, 0, 0.301]]}}, "notes_on_the_results": {"notes": ["Through its 6 S, La shares edges with 2 La and 10 Y, and corners with 2 La (La–S–La 180°) and 4 Y. Through its 6 S, Y1 shares edges with 1 La and 11 Y, and corners with 2 La and 4 Y (Y–S–Y 177 to 180°). Through its 6 S, Y2 shares edges with 4 La and 8 Y, and corners with 6 Y (Y–S–Y 173 to 180°).", "The relaxed crystal is itself among the listed phases, one from Alexandria.", "No lower state came from starting with parallel or opposed spins. The first, coarse run had moments, which died in the relaxation."]}, "run_times": {"relaxation_and_ground_state": ["The learned potential PET-MAD, first guess at the structure, which DFT may not use (10 atoms): 20 s on 4 vCPUs (Intel Xeon).", "r²SCAN single point, 10 runs (10 atoms): from 9 s (200 k-points, light settings) to 23 s (200 k-points, spin-polarised, light settings) on 4 vCPUs (AMD EPYC), summing to 2.7 min.", "r²SCAN single point, 2 runs (20 atoms, 100 k-points, spin-polarised, light settings): 10 to 13 s each on 16 vCPUs (AMD EPYC).", "r²SCAN relaxation, 2 runs (10 atoms, 4 steps): 11 s (400 k-points) and 13 s (240 k-points, spin-polarised) on 16 vCPUs (AMD EPYC).", "r²SCAN single point with band energies (10 atoms, 240 k-points, bands at 176 k-points): 10 s on 16 vCPUs (AMD EPYC).", "Together these used 27 vCPU-minutes."]}}